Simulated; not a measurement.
{"formula": "GaBO3", "space_group": "Pnma", "property": "elastic stiffness", "method": {"name": "r²SCAN, from the stresses under strains of about 1% with the atoms relaxed, at 0 K", "program": "dft", "known_error": "In our tests of r²SCAN on semiconductors and insulators without moments, the bulk modulus was typically 6% from the measured one (167 crystals), and the shear modulus 4%, mostly too high (57)."}, "notes": ["The constants are the independent ones, in Voigt's notation, with x along a and y in the plane of a and b.", "The first three moduli are a polycrystal's, as Hill's means of Reuss's and Voigt's bounds, and they give the sound speeds and the Debye temperature. The hydrostatic bulk modulus is a single crystal's, in the limit of zero pressure. The minimum conductivity is Cahill's estimate of what vibrations alone would carry in the same solid fully disordered, at high temperature, and isn't the crystal's.", "An elastically stable crystal can still have unstable vibrations.", "The remaining notes are on the crystal's structure and ground state.", "The gap in r²SCAN is typically 20 to 30% too narrow, by our tests."], "structure": {"cell": {"a": 5.533, "b": 7.349, "c": 4.351}, "sites": [["Ga", "4a", 0, 0, 0], ["B", "4c", 0.1288, 0.25, 0.4978], ["O", "4c", 0.0358, 0.25, 0.2072], ["O", "8d", 0.1855, 0.0898, 0.6486]], "relaxed_in": "r²SCAN", "starting_structure": "a calculated one from the Open Quantum Materials Database"}, "values": {"bulk_modulus_GPa": 203, "shear_modulus_GPa": 99.6, "young_modulus_GPa": 257, "poisson_ratio": 0.29, "elastically_stable": true, "elastic_constants_GPa": {"C11": 289, "C12": 115, "C13": 143, "C22": 354, "C23": 166, "C33": 356, "C44": 128, "C55": 101, "C66": 83.6}, "density_g_per_cm3": 4.83, "hydrostatic_bulk_modulus_GPa": 201, "bulk_modulus_bounds_GPa": [201, 205], "shear_modulus_bounds_GPa": [98.3, 101], "universal_anisotropy_index": 0.16, "bulk_over_shear_modulus": 2.04, "young_moduli_along_x_y_z_GPa": [224, 267, 247], "linear_compressibilities_along_x_y_z_per_TPa": [2.26, 1.53, 1.19], "longitudinal_sound_speed_km_per_s": 8.34, "transverse_sound_speed_km_per_s": 4.54, "mean_sound_speed_km_per_s": 5.07, "debye_temperature_K": 730, "minimum_lattice_thermal_conductivity_W_per_m_K": 2.3}, "ground_state": {"method": "r²SCAN", "program": "dft", "energy_above_hull_meV_per_atom": 54, "magnetic_order": "none"}, "notes_on_the_results": {"notes": ["The remaining notes are on the crystal's structure and ground state.", "The crystal lies 54 meV per atom above another structure of this formula, a measured one (COD 1520321) in space group R-3c."]}, "run_times": {"this_property": ["r²SCAN relaxation in a fixed cell for the elastic constants, 6 runs (20 atoms, 96 k-points): from 8 s (5 steps) to 13 s (6 steps) on 16 vCPUs (AMD EPYC), summing to 70 s."]}}